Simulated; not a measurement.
{"formula": "K2AgPuCl6", "space_group": "P2_1/c", "property": "magnetic ground state among collinear orders", "method": {"name": "r²SCAN+U (U = 1 eV on Pu)", "program": "dft", "known_error": "Our tests don't give its error for the magnetic order of a compound of Np or Pu, and it can choose the wrong order, or give one to a crystal that really has none."}, "notes": ["The moments are spins alone, and a site's is that within a sphere whose radius is about 0.4 of its atom's shortest bond.", "The values with spin–orbit coupling rest on a further run, with no atom moved and the spins started along c. All the others leave it out. A small change in an actinide's spin doesn't show that the coupling matters little.", "The moments on plutonium are the spins alone, without the orbital moment, which opposes the spin and is usually as large or larger. The real moments on plutonium, and their order, may be quite different, or they may vanish. With five 5f electrons plutonium's real moment is about 1 μB at most, and with six it is zero, so a larger spin here doesn't mean a larger real moment.", "With spin–orbit coupling a gap in r²SCAN+U is usually too narrow, so it needn't be nearer the real one than the gap without."], "caution": "Some of these results are doubtful; see the notes after them.", "structure": {"cell": {"a": 7.208, "b": 7.698, "c": 12.464, "beta": 123.75}, "sites": [["K", "4e", 0.2179, 0.0793, 0.7469], ["Ag", "2a", 0, 0, 0], ["Pu", "2d", 0.5, 0, 0.5], ["Cl", "4e", 0.1409, 0.1917, 0.4468], ["Cl", "4e", 0.2565, 0.6998, 0.4458], ["Cl", "4e", 0.3589, 0.0322, 0.2485]], "relaxed_in": "r²SCAN+U (U = 1 eV on Pu)", "starting_structure": "a calculated one from the Alexandria database"}, "values": {"magnetic_order": "ferromagnetic", "kind_of_order_is_decided_in_this_method": false, "net_moment_μB_per_formula_unit": 5.0, "magnetisation_T": 0.2, "site_moments_μB": {"Pu": 4.71}, "with_spin_orbit": {"sizes_of_spin_moments_μB": {"Pu": 4.55}, "net_spin_moment_μB_per_formula_unit": 4.85}, "without_it_on_the_same_k_points": {"sizes_of_spin_moments_μB": {"Pu": 4.71}, "net_spin_moment_μB_per_formula_unit": 5.0}, "list_of_orders": [{"order": "parallel spins", "energy_meV_per_magnetic_atom": 0}, {"order": "spins opposed in all of the Pu–Pu pairs at 7.21 Å and none at 7.32 Å", "energy_meV_per_magnetic_atom": 0.0}, {"order": "spins opposed in none of the Pu–Pu pairs at 7.21 Å and half at 7.32 Å", "energy_meV_per_magnetic_atom": 0.1}, {"order": "spins opposed in all of the Pu–Pu pairs at 7.21 Å and all at 7.32 Å", "energy_meV_per_magnetic_atom": 0.1}]}, "ground_state": {"method": "r²SCAN+U", "program": "dft", "energy_above_hull_meV_per_atom": 30}, "notes_on_the_results": {"notes": ["By their coarse meshes of k-points, the list's energies can be several meV off.", "The magnetic order is undecided, since the lowest states are too close to rank with confidence. One of them has opposed spins and no net moment, and the values are for another. The spins lie 7.2 Å or more apart and hardly couple, so they would be paramagnetic at all but the lowest temperatures.", "This is the lowest state found from six collinear starts. The list's distances and energies, per Pu, are from rougher runs with fewer k-points, on the structure relaxed from parallel spins. In the rougher runs, an opposed order at +0.1 meV per Pu has a gap in r²SCAN+U that is 0.05 eV wider than parallel spins'. The list leaves out further states, from +0.1 up.", "The electrons with a U may settle in several states, and this is the lowest that a search found in this cell."]}}